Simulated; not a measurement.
{"formula": "Pb2B5O9I", "space_group": "Pnn2", "property": "band gap", "method": {"name": "HSE06, without phonons or spin–orbit coupling, but for the values that name the coupling", "program": "dft", "known_error": "In our tests on ten halides of Tl or Pb, HSE06 without spin–orbit coupling missed the measured gap by 0.3 eV on average, either way."}, "notes": ["The change that spin–orbit coupling makes to the gap is from HSE06 made self-consistent with it.", "HSE06's band edges weren't searched for again with the coupling, so its gap with that may really be narrower.", "In our tests on five halides of Tl or Pb, HSE06's gap with the coupling was 0.4 to 1.0 eV narrower than the measured one."], "caution": "The crystal's structure or ground state is in some doubt; see the notes after the results.", "structure": {"cell": {"a": 11.602, "b": 11.77, "c": 6.518}, "sites": [["Pb", "4c", 0.0517, 0.238, 0], ["Pb", "4c", 0.2316, 0.4632, 0.3508], ["B", "4c", 0.01, 0.7533, 0.4778], ["B", "4c", 0.1811, 0.7312, 0.703], ["B", "4c", 0.2033, 0.8228, 0.3513], ["B", "4c", 0.2138, 0.2135, 0.536], ["B", "4c", 0.2332, 0.0459, 0.3175], ["O", "4c", 0.0558, 0.7202, 0.6619], ["O", "4c", 0.0795, 0.7944, 0.3252], ["O", "4c", 0.1052, 0.2599, 0.4367], ["O", "4c", 0.1921, 0.7648, 0.9174], ["O", "4c", 0.2143, 0.0873, 0.5102], ["O", "4c", 0.2214, 0.239, 0.7513], ["O", "4c", 0.2249, 0.9352, 0.259], ["O", "4c", 0.2319, 0.8206, 0.5722], ["O", "4c", 0.2387, 0.6213, 0.6618], ["I", "2a", 0, 0, 0.7959], ["I", "2b", 0, 0.5, 0.0599]], "relaxed_in": "r²SCAN", "starting_structure": "a measured one from the Crystallography Open Database"}, "values": {"band_gap_eV": 4.15, "gap_type": "direct", "valence_top_at": "Γ", "conduction_bottom_at": "Γ", "least_direct_gap_eV": 4.15, "band_gap_with_spin_orbit_eV": 3.41, "gap_type_with_spin_orbit": "indirect", "least_direct_gap_with_spin_orbit_eV": 3.45}, "ground_state": {"method": "r²SCAN", "program": "dft", "energy_above_hull_meV_per_atom": 4, "band_gap_eV": 3.64, "band_gap_with_spin_orbit_eV": 2.94, "magnetic_order": "none"}, "notes_on_the_results": {"notes": ["The remaining notes are on the crystal's structure and ground state.", "The ground state's band edges weren't searched for again with spin–orbit coupling, so its gap with that may be too wide."]}, "run_times": {"this_property": ["HSE06 single point with band energies (68 atoms, 12 k-points, bands at 6 k-points): 2.5 min on 32 vCPUs (Intel Xeon).", "HSE06 single point with band energies (68 atoms, 4 k-points, bands at 1 k-point): 70 s on 16 vCPUs (Intel Xeon).", "HSE06+SOC single point with band energies (68 atoms, 4 k-points, bands at 1 k-point): 5.8 min on 32 vCPUs (Intel Xeon).", "Together these used 4.7 vCPU-hours."]}}